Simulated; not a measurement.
{"formula": "Rb2LiYCl6", "space_group": "P2_1/c", "property": "orbital make-up of the electronic states", "method": {"name": "r²SCAN+rVV10, with Löwdin's projections of the states", "program": "our DFT code", "known_error": "In our tests on 61 crystals, our DFT code and VASP agreed within 0.05 eV on a centre and 1 point on a share nine times in ten, but another choice of orbitals often changes a share by 10 to 60% of itself, and typically moves a centre by 0.1 eV, or by 0.3 for an early metal's d and 0.7 for a metal's p."}, "notes": ["Our DFT code projects the states on free atoms' orbitals, made orthogonal by Löwdin's method, and our own script averages over energy, so counts and shares are approximate.", "A shell's centre is the mean energy of the middle 80% of its filled states, over all its element's atoms, and its marks are the means around their 10% and 90% points. Its count includes its share of the bonds, so a formally empty shell has one too.", "Energies are from the valence-band top, and states are counted down to −17 eV. A shell may have gaps between its marks, so its centre is a mean and needn't be a level. Weight in a distant band can pull a mark far out, and the centre too.", "The shares of the highest filled and the lowest empty state are means over any states that are degenerate with them. Those within 0.3 eV can differ, since a flatter band nearby can outweigh that state.", "The rest of the states lies in shells that aren't named, such as most elements' outer s, or in no orbital, as between the atoms. Most metals' empty p shells aren't projected on, so their neighbours' counts and shares take in part of that weight.", "The d shell of Y is wide enough to take in part of the neighbours' states, so its weight in the filled states can be too high.", "These states are calculated without spin–orbit coupling, which would split Rb 4p.", "The remaining notes are on the crystal's structure and ground state.", "The gap of a halide in r²SCAN+rVV10 is typically 25 to 35% too narrow, by our tests."], "values": {"filled_shells": {"Rb 4p": {"electrons_per_atom": 6.0, "centre_eV": -8.4, "lower_mark_eV": -8.4, "upper_mark_eV": -8.4}, "Y 4d": {"electrons_per_atom": 1.7, "centre_eV": null, "lower_mark_eV": null, "upper_mark_eV": -1.0}, "Cl 3p": {"electrons_per_atom": 5.6, "centre_eV": -1.11, "lower_mark_eV": -2.2, "upper_mark_eV": -0.3}}, "shares_within_0.3_eV_of_the_valence_band_top_percent": {"Cl 3p": 99, "the rest": 1}, "shares_within_0.3_eV_of_the_conduction_band_bottom_percent": {"Y 4d": 80, "Cl 3p": 10, "the rest": 10}, "shares_of_the_highest_filled_state_percent": {"Cl 3p": 100}, "shares_of_the_lowest_empty_state_percent": {"Y 4d": 77, "Cl 3p": 10, "the rest": 13}}, "structure": {"cell": {"a": 7.227, "b": 7.223, "c": 12.563, "beta": 125.01}, "sites": [["Rb", "4e", 0.2454, 0.0212, 0.7494], ["Li", "2a", 0, 0, 0], ["Y", "2d", 0.5, 0, 0.5], ["Cl", "4e", 0.1976, 0.2247, 0.4803], ["Cl", "4e", 0.257, 0.7168, 0.4814], ["Cl", "4e", 0.2845, 0.0013, 0.2469]], "relaxed_in": "r²SCAN+rVV10", "starting_structure": "a calculated one from the Alexandria database"}, "ground_state": {"method": "r²SCAN+rVV10", "program": "our DFT code", "energy_above_hull_meV_per_atom": 0, "magnetic_order": "none"}, "notes_on_the_results": {"notes": ["Part of Y 4d lies far down, among the s bands, which pull its lower mark down to −13.3 eV, and can pull its centre too, which comes out at −3.29 eV, so neither is given as a value.", "The highest energy at which Rb 4p holds most of the states is −8.31 eV, and the next band begins 5.25 eV above that."]}, "run_times": {"this_property": ["Our DFT code, r²SCAN+rVV10 single point with density of states (20 atoms, 48 k-points, 384-point k-mesh for the density of states): 77 s on 16 vCPUs (Intel Xeon)."]}}